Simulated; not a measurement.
{"title": "A matched pair for the selective deposition of Ru: RuO₄, with aniline as the inhibitor, on Cu(111) and on SiOCH", "precursor": "RuO₄ [ruthenium tetroxide]", "inhibitor": "aniline", "co-reactant": "H₂ [hydrogen]", "series": ["Selective deposition: each precursor, after aniline, on two surfaces. The first is bare Cu(111), and the second is methylated amorphous SiO₂ (a model of SiOCH), with 2.8 Si–CH₃ and 1.4 OH per nm²", "Selective deposition: RuO₄ [ruthenium tetroxide], after each inhibitor, on two surfaces. The first is bare Cu(111), and the second is methylated amorphous SiO₂ (a model of SiOCH), with 2.8 Si–CH₃ and 1.4 OH per nm²"], "method": "Plane-wave PAW DFT, on periodic slabs. Learned potentials quenched any glass and proposed the poses and paths, and r²SCAN+rVV10 refined the lowest, so it gives the structures, bond lengths and charges. The other functionals' energies are single points on those structures, with hybrids only where the slab has a gap. A lower pose or path may exist, and only a few sorts of first reaction were searched. On a layer those were up to three sorts at what is left of the surface, and one attack on the inhibitor.", "known_errors": "Such calculations failed our test of whether they predict a measured selectivity. A kinetic rule, which we fixed beforehand, turned their energies into a call of growth on one surface, on the other, or with no selectivity. It was right for 22 of 50 published cases (44%), where always saying “no selectivity” is right for 25. Of the 25 selective cases it got 6 and had 3 backwards, and it called 9 of the other 25 selective. Where all the functionals agreed it was right for 19 of 38. On 24 further cases it got 11, as does that same guess. This tests the slabs, the energies and that rule together, and says nothing of any one energy's accuracy. The simpler comparisons of rates that are given here weren't tested themselves, and neither they nor the methods' agreement should be read as a forecast of whether or where a film grows. Each surface is one small, ideal patch, which is taken to stay as it is. A rate is that of the most reactive site that was found, however scarce, so a face with few such sites can seem as reactive as one with many. Steps, grain boundaries, dirt, later reactions, the precursor's decomposition in the gas and the growth of nuclei are left out, so a ratio of first steps' rates isn't a film's selectivity. This method's transition states missed our check against measurements: r²SCAN+rVV10 put 18 of 19, mostly of small molecules on silicon and metals, lower against the gas than experiments do, and was off by 0.38 eV on average (76% of their mean size, or 3.7 decades in a rate at 250 °C), and rev-vdW-DF2 by 0.30 eV (59%). A second check judged r²SCAN+rVV10's mean errors by pass marks that we fixed beforehand. Its measurements are mostly of small molecules, and its desorptions mostly of weakly bound ones, near 200 K. The 55 free-energy barriers to desorption from metals were 22% off, mostly too high, which passes, but is no better than guessing one value for all (rev-vdW-DF2 was 30% off, mostly too low, and misses). Without Au and Ag r²SCAN+rVV10's error is 32%, which would miss. The 31 on bare oxides and graphite were 18% off, which passes (rev-vdW-DF2 was 29% off, and misses). The 20 prefactors of desorption were 1.5 decades off, mostly too high, which only just passes, but is no better than guessing one value for all. The 16 free-energy barriers to a first reaction on metals were 26% off, mostly too low, which misses (rev-vdW-DF2 was 26% off, mostly too low, and misses). The 14 free-energy barriers to a layer's decomposition on metals were 51% off, mostly too high, which misses, and is no better than guessing one value for all (rev-vdW-DF2 was 50% off, and misses). The worst was four times too high, in a perfect layer that left its fragments no free site, and 3 more layers gave no value. The 10 chances that a precursor reacts at a collision were 4.2 decades off, too high in 8, which misses, and is no better than guessing one value for all (rev-vdW-DF2 was 4.0 decades off, too high in 8, and misses). About half of those references are our estimates from the dose that saturates a face, whereas the calculation is for its best site. The 12 chances that H₂ or CH₄ reacts at a collision with a metal were 1.6 decades off, too high in 12, which passes (rev-vdW-DF2 was 1.0 decades off, too high in 10, and passes). The 43 full layers' densities were 27% off, which misses. On metals the outcome was right for 42 of 43 molecules that react on heating, and 18 of 27 that leave whole, which misses. Another 5 of its slowest cases hadn't ended. No rate was checked for a precursor of Mo, Ru or Hf, on a native oxide, or for any precursor on a layer. The SiOCH slab may not be in its lowest form. ", "definitions": "Energies are electronic ones, in eV, with no zero-point term. A binding energy, a top and a reaction energy count from the surface and the molecule apart, and are negative where they lie lower. A reaction's top is its highest saddle, or what stands in for one, and its products may lie higher still. Its barrier is that top above the whole molecule's bound state, as it's given. No barrier was searched between that state and the gas or a path's start, so the desorption barrier is taken as the binding's size. A reaction's values are those of the site where its path was followed, and its product may lie lower at another. A table of the fastest reaction's rates takes each method's own fastest at each temperature. But on a layer each reaction's way in from the gas was followed too, and gives the top where it's the harder step. A layer's loss counts from the intact layer, with any co-reactant apart. It's that of one of the better-held molecules, so a weaker one may go sooner, and the last ones later. A method that has no value for it is given r²SCAN+rVV10's in the fates. Those and the uptakes are a freshly dosed layer's, before any co-reactant. A star marks what is bound to the surface, and ·H a molecule or ligand that has taken up a hydrogen.", "rates": {"about": "Rates are by transition-state theory, from each named method's energies on r²SCAN+rVV10's structures, with a value for each temperature. The spread is the range of the methods' logarithms. rev-vdW-DF2 and optB88-vdW are close kin, so their agreement shows little. Gases are ideal, with their translation, rigid rotation, symmetry number and spin. Calculated vibrations are r²SCAN+rVV10's harmonic ones, of the whole molecule and of the surface's light atoms that it engages. A small imaginary one counts as real, and any under 50 cm⁻¹ is raised to that. Vibrations from the clean face are r²SCAN+rVV10's harmonic ones for the same sort of state without the inhibitor, so they leave out any entropy that crowding takes. Estimated vibrations come from a rule of ours, which turns a gas's rigid motions into soft vibrations and is fitted to calculated ones, so their prefactors are only typical ones. On 919 calculated states, most of them outside that fit, it misses the free energy's thermal part by 12% on average (about 13-fold in a rate at 280 °C), and by far more with bulky ligands, so it's shifted to match a like calculated state where there is one. Every site is taken to cover 0.2 nm², to match the calculated one, to ignore its neighbours and to trap each molecule that strikes it while it's empty. Desorption follows from that by detailed balance. “At once” marks a constant over kT/h, about 10¹³ s⁻¹, where this theory fails and no spread is given. A reaction's rate is how fast an unreacted site is converted for good, if that were its only reaction. A product can fall back until its by-product leaves, or until a further step uses it up, which is assumed to take a second. Only the time that a site spends unreacted is counted, unless a reaction's note says otherwise, so a rate can exceed that step's. A layer's group that leaves as a molecule counts as lost only once it's in the gas. An H atom that splits off an arriving molecule on a metal is assumed not to return. The rate includes the wait for a molecule, so it can't exceed the collisions, and methods that all reach that limit may still differ on the barrier. Tunnelling, other conformers and a weakly bound molecule's free gliding are left out, so the spread isn't the whole error. These are single steps on an ideal face, and not rates of growth.", "celsius": [150, 250, 350], "pressures_Pa": {"precursor": 10, "inhibitor": 100, "co-reactant": 100}}, "surfaces": {"Cu(111)": {"is": "bare Cu(111)", "work_function_eV": {"r²SCAN+rVV10": 4.93}}, "SiOCH": {"is": "methylated amorphous SiO₂ (a model of SiOCH), with 2.8 Si–CH₃ and 1.4 OH per nm²", "note": "This is one patch of 1.5 nm² of one glass, whose sites differ from each other and from other patches'. It has strained small rings, and hollows about 5 Å deep. Its methyls are all on top, where a real low-k film also has them inside, and often pores.", "slab's_band_edges_from_the_vacuum_eV": {"r²SCAN+rVV10": {"highest_filled": -7.73, "lowest_empty": -1.43}, "HSE06-D3(BJ)": {"highest_filled": -8.57, "lowest_empty": -1.24}}}}, "precursor_on_the_clean_surfaces": {"Cu(111)": {"cell": "0.88 nm², 64 atoms before the gas, 4×4 k-points and 540 eV", "whole_molecule": {"held_by": "9 bonds between its O and the face's Cu and 1 bond between its Ru and the face's Cu", "shortest_distances_Å": {"its O to the face's Cu": 1.97, "its Ru to the face's Cu": 2.66}, "its_most_stretched_bond": "Ru–O, by 14%", "bader_charge_of_the_bound_molecule_e": -1.94, "binding_energy_eV": {"r²SCAN+rVV10": -3.62, "rev-vdW-DF2": -2.58, "optB88-vdW": -2.7, "spread": "1.04 eV (29%)"}, "vibrations": "calculated", "desorption": {"log10_prefactor_per_second_at_250_C": 16.9, "log10_rate_constant_per_second": {"r²SCAN+rVV10": [-25.5, -17.4, -11.9], "rev-vdW-DF2": [-13.1, -7.3, -3.5], "optB88-vdW": [-14.5, -8.4, -4.4], "spread": [12.4, 10.1, 8.4]}}}, "fastest_reaction_by_r²SCAN+rVV10_at_250_C": {"equation": "RuO₄ → RuO₃* + O*", "doubts": ["Some of these results are doubtful; see the notes after them."], "sort": "scission of its Ru–O bond", "lengths_at_its_top_Å": {"Ru–O, parting": 2.71}, "bader_charge_of_the_gas's_atoms_at_its_end_e": -2.28, "reaction_energy_eV": {"r²SCAN+rVV10": -3.31, "rev-vdW-DF2": -2.19, "optB88-vdW": -2.28, "spread": "1.12 eV (34%)"}, "vibrations": "calculated", "log10_prefactor_per_second_at_250_C": 13.0, "notes_on_the_results": {"doubts": ["By r²SCAN+rVV10 at 250 °C its product mostly falls back, so its rate rests on the assumed further step, and would be higher if that is quicker, as when its parts move apart on the metal or one of them desorbs.", "One of its bonds parts where no saddle was located, so its saddle is that of another stage.", "Its reaction energy is that of a lower form of the product, to which no way was calculated."]}}}, "SiOCH": {"cell": "1.45 nm², 109 atoms before the gas, 1×1 k-points and 540 eV", "doubts": ["Some of these results are doubtful; see the notes after them."], "whole_molecule": {"held_by": "1 hydrogen bond between its O and the face's H", "shortest_distances_Å": {"its O to the face's H": 2.04}, "bader_charge_of_the_bound_molecule_e": -0.03, "binding_energy_eV": {"r²SCAN+rVV10": -0.6, "rev-vdW-DF2": -0.48, "optB88-vdW": -0.69, "HSE06-D3(BJ)": -0.7, "ωB97M-V": -0.58, "spread": "0.22 eV (37%)"}, "vibrations": "calculated", "desorption": {"log10_prefactor_per_second_at_250_C": 15.4, "log10_rate_constant_per_second": {"r²SCAN+rVV10": [9.5, 10.7, 11.4], "rev-vdW-DF2": [11.0, 11.9, 12.5], "optB88-vdW": [8.5, 9.8, 10.7], "HSE06-D3(BJ)": [8.4, 9.8, 10.6], "ωB97M-V": [9.8, 10.9, 11.6], "spread": [2.6, 2.1, 1.9]}}}, "fastest_reaction_by_r²SCAN+rVV10_at_250_C": {"equation": "C–H* + RuO₄ → C–(RuO₄·H)*", "doubts": ["Some of these results are doubtful; see the notes after them."], "sort": "addition of the face's C–H to two of its oxo ligands", "lengths_at_its_top_Å": {"C–H, parting": 1.49, "H–O, forming": 1.12, "O–C, forming": 2.27}, "bader_charge_of_the_gas's_atoms_at_its_end_e": -1.21, "reaction_energy_eV": {"r²SCAN+rVV10": -1.36, "rev-vdW-DF2": -1.07, "optB88-vdW": -1.23, "HSE06-D3(BJ)": -2.16, "ωB97M-V": -2.54, "spread": "1.47 eV (108%)"}, "vibrations": "calculated", "log10_prefactor_per_second_at_250_C": 11.5, "notes_on_the_results": {"doubts": ["Its reaction energy is that of a lower form of the product, to which no way was calculated."]}}, "other_reactions": [{"equation": "O–H* + RuO₄ → O–RuO₃(OH)*", "r²SCAN+rVV10": {"reaction_energy_eV": 0.54}, "notes_on_the_results": {"doubts": ["At 250 °C its product mostly falls back."]}}], "notes_on_the_results": {"doubts": ["The search for poses also met a reacted state at about -1.7 eV in r²SCAN+rVV10, below the bound molecule and every product on the surface that is given. No path to it is given, so the molecule may be held more firmly than these values and rates suggest."]}}}, "inhibitor_on_the_clean_surfaces": {"Cu(111)": {"cell": "0.88 nm², 64 atoms before the gas, 4×4 k-points and 510 eV", "whole_molecule": {"held_by": "1 bond between its N and the face's Cu", "shortest_distances_Å": {"its N to the face's Cu": 2.21}, "bader_charge_of_the_bound_molecule_e": 0.06, "binding_energy_eV": {"r²SCAN+rVV10": -1.18, "rev-vdW-DF2": -0.86, "optB88-vdW": -0.96, "spread": "0.32 eV (27%)"}, "vibrations": "calculated", "desorption": {"log10_prefactor_per_second_at_250_C": 17.2, "log10_rate_constant_per_second": {"r²SCAN+rVV10": [4.3, 6.8, 8.4], "rev-vdW-DF2": [8.1, 9.8, 11.0], "optB88-vdW": [6.9, 8.9, 10.2], "spread": [3.8, 3.0, 2.6]}}}, "fastest_reaction_by_r²SCAN+rVV10_at_250_C": {"equation": "aniline → NHPh* + H*, by N–H scission", "doubts": ["Some of these results are doubtful; see the notes after them."], "sort": "scission of its N–H bond", "lengths_at_its_top_Å": {"N–H, parting": 1.62}, "bader_charge_of_the_gas's_atoms_at_its_end_e": -0.78, "vibrations": "calculated", "log10_prefactor_per_second_at_250_C": 12.5, "notes_on_the_results": {"doubts": ["By r²SCAN+rVV10 at 250 °C its H could return within a second, so its rate holds only if that H is carried off.", "Its reaction energy is that of a lower form of the product, to which no way was calculated."]}}, "other_reactions": [{"equation": "aniline → C₆H₆N* + H*, by C–H scission"}]}, "SiOCH": {"cell": "1.45 nm², 109 atoms before the gas, 1×1 k-points and 540 eV", "whole_molecule": {"held_by": "1 hydrogen bond between its N and the face's H and 1 hydrogen bond between its H and the face's O", "shortest_distances_Å": {"its N to the face's H": 1.87, "its H to the face's O": 2.24}, "bader_charge_of_the_bound_molecule_e": 0.06, "binding_energy_eV": {"r²SCAN+rVV10": -0.93, "rev-vdW-DF2": -0.91, "optB88-vdW": -1.13, "HSE06-D3(BJ)": -1.05, "ωB97M-V": -0.98, "spread": "0.22 eV (24%)"}, "vibrations": "calculated", "desorption": {"log10_prefactor_per_second_at_250_C": 17.6, "log10_rate_constant_per_second": {"r²SCAN+rVV10": [7.8, 9.7, 10.9], "rev-vdW-DF2": [8.1, 9.9, 11.1], "optB88-vdW": [5.4, 7.8, 9.3], "HSE06-D3(BJ)": [6.3, 8.5, 9.9], "ωB97M-V": [7.2, 9.2, 10.5], "spread": [2.7, 2.1, 1.8]}}}, "fastest_reaction_by_r²SCAN+rVV10_at_250_C": {"equation": "aniline → NHPh* + H*, by N–H scission, opening one of the face's Si–O bonds", "doubts": ["Some of these results are doubtful; see the notes after them."], "sort": "scission of its N–H bond", "lengths_at_its_top_Å": {"N–H, parting": 1.48, "O–Si, parting": 1.95, "H–O, forming": 1.08, "N–Si, forming": 1.84}, "bader_charge_of_the_gas's_atoms_at_its_end_e": -0.11, "vibrations": "calculated", "log10_prefactor_per_second_at_250_C": 12.2, "notes_on_the_results": {"doubts": ["By r²SCAN+rVV10 at 250 °C its product mostly falls back, so its rate rests on the assumed further step, and would be higher if that is quicker."]}}, "other_reactions": [{"equation": "OH* + aniline → NHPh* + H₂O", "r²SCAN+rVV10": {"reaction_energy_with_the_by_product_in_the_gas_eV": 0.24}}]}}, "inhibitor_layers": {"Cu(111)": {"form": "a layer of C₆H₆N from aniline, held by N–Cu bonds (aniline → C₆H₆N* + ½ H₂)", "height_Å": 6.4, "bonds_to_the_face": {"N–Cu": {"for_each_molecule": 2.0, "mean_Å": 2.04}}, "share_of_the_face_hidden_from_above": 1.0, "widest_opening_from_above_Å": 0.1, "widest_opening_with_one_missing_Å": 1.8, "energy_of_adding_the_first_eV": {"r²SCAN+rVV10": -0.46, "rev-vdW-DF2": -0.1, "optB88-vdW": -0.18, "spread": "0.36 eV (78%)"}, "notes_on_the_results": {"doubts": ["At 200 °C, with the inhibitor at 100 Pa and what it gives off at 0.1 Pa, this layer's free energy is about 1.2 eV a cell above that of the clean face, by r²SCAN+rVV10 and a lone molecule's thermal terms. So it would fill only with more of the inhibitor, or less of that gas."]}}, "SiOCH": {"form": "a layer of C₆H₆N and H from aniline, held by N–Si bonds, in which each molecule has opened one of the face's own bonds (aniline → C₆H₆N* + H*)", "doubts": ["Some of these results are doubtful; see the notes after them."], "height_Å": 5.3, "bonds_to_the_face": {"N–Si": {"for_each_molecule": 1.0, "mean_Å": 1.73}}, "hydrogen_bonds": {"the face's O–H to its N": {"for_each_molecule": 0.2, "mean_Å": 1.81}}, "share_of_the_face_hidden_from_above": 0.88, "widest_opening_from_above_Å": 2.2, "widest_opening_with_one_missing_Å": 3.1, "face's_protons_left_in_the_cell": {"O–H": 8}, "energy_of_adding_the_first_eV": {"r²SCAN+rVV10": -0.95, "rev-vdW-DF2": -0.88, "optB88-vdW": -1.04, "HSE06-D3(BJ)": -1.04, "ωB97M-V": -0.98, "spread": "0.16 eV (17%)"}, "notes_on_the_results": {"doubts": ["By r²SCAN+rVV10 this form wouldn't be taken up in 100 s at 100 Pa and then stay for a second, between 100 and 300 °C, so the layer may not form.", "Its first molecule's energy is -0.95 eV in r²SCAN+rVV10, where the separate calculation of its reactions on the clean face gave -0.54, at another site or in another pose or cell.", "The layer with a hole lies 0.5 eV above the best packing of as many molecules, and one of its face's atoms is 3.3 Å from its place on the clean face. So the hole may be more reactive than a site that was never filled."]}}}, "precursor_on_a_full_layer": {"Cu(111)": {"note": "These take the layer as given, though r²SCAN+rVV10 doesn't show it to stay at 350 °C.", "whole_molecule": {"held_by": "no bond or hydrogen bond, going by distances", "shortest_distances_Å": {"its O to an inhibitor's H": 2.44}, "height_of_its_Ru_above_the_undisturbed_layer's_highest_heavy_atom_Å": 3.1, "bader_charge_of_the_bound_molecule_e": -0.4, "binding_energy_eV": {"r²SCAN+rVV10": -0.63, "rev-vdW-DF2": -0.55, "optB88-vdW": -0.66, "spread": "0.11 eV (17%)"}, "vibrations": "estimated", "desorption": {"log10_prefactor_per_second_at_250_C": 15.4, "log10_rate_constant_per_second": {"r²SCAN+rVV10": [9.2, 10.4, 11.2], "rev-vdW-DF2": [10.2, 11.2, 11.9], "optB88-vdW": [8.9, 10.2, 11.0], "spread": [1.3, 1.0, 0.9]}}}, "fastest_reaction_by_r²SCAN+rVV10_at_250_C": {"equation": "[C₆H₅N]H* + RuO₄ → [C₆H₅N]ORuO₂(OH)*, where the inhibitor's group is in square brackets", "sort": "an attack at a C–H bond of the inhibitor's, whose carbon is bonded to C", "lengths_at_its_top_Å": {"C–H, parting": 1.13, "H–O, forming": 1.7, "C–O, forming": 1.79}, "vibrations": "estimated", "log10_prefactor_per_second_at_250_C": 11.6}}, "SiOCH": "It wasn't calculated, since this layer isn't shown to stay at any of these temperatures, by any of the methods."}, "precursor_on_a_layer_with_one_molecule_missing": {"Cu(111)": {"note": "These take the layer as given, though r²SCAN+rVV10 doesn't show it to stay at 350 °C.", "doubts": ["Some of these results are doubtful; see the notes after them."], "whole_molecule": {"held_by": "the charge that it has traded with the surface, with no bond or hydrogen bond, going by distances", "shortest_distances_Å": {"its Ru to an inhibitor's H": 2.98}, "height_of_its_Ru_above_the_undisturbed_layer's_highest_heavy_atom_Å": 1.4, "bader_charge_of_the_bound_molecule_e": -0.43, "binding_energy_eV": {"r²SCAN+rVV10": -0.69, "rev-vdW-DF2": -0.53, "optB88-vdW": -0.7, "spread": "0.17 eV (25%)"}, "vibrations": "estimated", "desorption": {"log10_prefactor_per_second_at_250_C": 15.4, "log10_rate_constant_per_second": {"r²SCAN+rVV10": [8.5, 9.8, 10.7], "rev-vdW-DF2": [10.4, 11.4, 12.0], "optB88-vdW": [8.4, 9.7, 10.6], "spread": [2.0, 1.7, 1.4]}}}, "other_reactions": [{"equation": "[C₆H₅N]H* + RuO₄ → [C₆H₅N]ORuO₂(OH)*, where the inhibitor's group is in square brackets", "r²SCAN+rVV10": {"reaction_energy_eV": -1.76}}], "notes_on_the_results": {"doubts": ["The whole precursor binds more strongly once it has entered between the inhibitors, which is listed as a reaction.", "The bound precursor is partly or wholly an ion, with no bond to the face or the layer. Such ions repel, so this binding holds only for about one to a cell, and doesn't show that they would fill the sites. No hybrid checked that transfer of charge, which semilocal functionals tend to overstate."]}}, "SiOCH": "It wasn't calculated, since this layer isn't shown to stay at any of these temperatures, by any of the methods."}, "comparison": {"about": "These are calculated steps on ideal slabs, and no forecast of whether or where a film grows, even where the methods agree. A rule that we built on such steps called 22 of 50 published cases of selective deposition rightly (44%), where always saying “no selectivity” gets 25. What follows comes from the same states as the rates above. The precursor's uptake is how often an empty site gains it for at least a second. Where the bound molecule stays that long, every collision is assumed to count, less any that a calculated saddle before that state turns back. Otherwise it's the collisions times the chance of its likeliest reaction that leaves its central atom there. It has a range where a product can fall back or carry that atom off, or where the whole molecule, if it ignored its neighbours, would fill most sites but leaves within a second, as the further step that uses that state up takes a second or no time. Where r²SCAN+rVV10 has a by-product leave within that second, its calculated exit is the further step, and gives no range. By our own criterion the inhibitor stays where a lone molecule takes the layer's form within 100 s at 100 Pa, and then can't return to the gas within a second. A form that loses an H to a metal, or an acidic one to a bare metallic nitride's N or a metal's adsorbed O (whose hop to the metal is assumed), stays instead unless it's over 0.2 eV uphill in free energy, with that H adsorbed or gone as H₂ at 0.1 Pa, and always where we lack the H's energy. The layer is then taken to be complete, unless heat removes one of its molecules, or takes one over the top of a scission on a metal (other than a β hydrogen's), within a second, which may only thin it, and the precursor then has no rate. Nor has it where a form that wouldn't last crosses such a top, or loses one of two fragments other than H, sooner than it returns to the gas. Otherwise, where no form stays the surface is taken to be clean, though a few molecules may still break there, and where only another form does, whose layer wasn't calculated, the precursor has no rate. A layer is full by our own cut-off on what a further molecule gains, and a missing molecule's site is as it was before the inhibitor came. Further bonds, cross-links and reactions of a molecule's leftover ligands are left out, and only a few sorts of loss were searched. A form that has given off a by-product is assumed not to return, though on a hydroxylated oxide it might, by taking a neighbouring OH's proton.", "the_inhibitor's_fate": {"Cu(111)": {"note": "These leave out its decomposition, which has no calculated rate.", "r²SCAN+rVV10": ["stays but may not fill its layer", "stays only if its by-product can't return", "doesn't stay"], "rev-vdW-DF2": ["doesn't stay", "doesn't stay", "doesn't stay"], "optB88-vdW": ["doesn't stay", "doesn't stay", "doesn't stay"]}, "SiOCH": {"r²SCAN+rVV10": ["doesn't stay by the paths that were found", "doesn't stay by the paths that were found", "doesn't stay"], "rev-vdW-DF2": ["doesn't stay by the paths that were found", "doesn't stay by the paths that were found", "doesn't stay"], "optB88-vdW": ["doesn't stay by the paths that were found", "doesn't stay by the paths that were found", "doesn't stay"], "HSE06-D3(BJ)": ["doesn't stay by the paths that were found", "doesn't stay by the paths that were found", "doesn't stay"], "ωB97M-V": ["doesn't stay by the paths that were found", "doesn't stay by the paths that were found", "doesn't stay"]}}, "log10_of_the_precursor's_uptake_on_Cu(111)_over_that_on_SiOCH": {"without the inhibitor": {"r²SCAN+rVV10": [13.2, 11.5, 10.2], "rev-vdW-DF2": [13.8, 11.9, 10.6], "optB88-vdW": [12.0, 10.5, 9.5], "spread": [1.8, 1.4, 1.1]}}, "at_250_C": {"the inhibitor": "By r²SCAN+rVV10, on Cu(111) the inhibitor stays only if its by-product can't return, and on SiOCH it doesn't stay by the paths that were found. On Cu(111) the layer's form lasts only if the H that it loses is carried off. On Cu(111) the full layer's free energy is about 1.7 eV a cell above that of the clean face, with its by-product at 0.1 Pa, so it may not fill. On Cu(111) no rate is given for the layer's loss by heat or H₂. By rev-vdW-DF2 and optB88-vdW, on Cu(111) it doesn't stay.", "without the inhibitor": "By r²SCAN+rVV10, on Cu(111) the precursor binds by 3.6 eV and stays, and is assumed to be taken up at every collision, which is an upper limit, as any barrier on its way in is left out. On SiOCH the precursor is taken up by reacting (C–H* + RuO₄ → C–(RuO₄·H)*), at about 10^-7 s⁻¹. On SiOCH a reaction whose path wasn't found could be faster. Its calculated uptake is at least tenfold faster on Cu(111) by all 3 methods."}}, "run_times": {"about": "Measured hours of all the calculations that this pair draws on, most of which other records share. A card is a GPU.", "programs": ["dft", "dft", "PET-MAD-S 1.6.0", "dft-python", "simple-dftd3 1.7"], "r²SCAN+rVV10": {"core_hours": 1656.12}, "rev-vdW-DF2": {"core_hours": 218.07}, "optB88-vdW": {"core_hours": 203.32}, "HSE06-D3(BJ)": {"core_hours": 0.18, "card_hours": 0.12}, "ωB97M-V": {"core_hours": 0.44, "card_hours": 0.25}, "searches, and other runs": {"core_hours": 613.73, "card_hours": 0.23}}}